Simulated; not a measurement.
{"formula": "LiTl3Te2Se6", "space_group": "C2/m", "property": "orbital make-up of the electronic states", "method": {"name": "r²SCAN+rVV10, with Löwdin's projections of the states", "program": "our DFT code", "known_error": "In our tests on 61 crystals, our DFT code and VASP agreed within 0.05 eV on a centre and 1 point on a share nine times in ten, but another choice of orbitals often changes a share by 10 to 60% of itself, and typically moves a centre by 0.1 eV, or by 0.3 for an early metal's d and 0.7 for a metal's p."}, "notes": ["Our DFT code projects the states on free atoms' orbitals, made orthogonal by Löwdin's method, and our own script averages over energy, so counts and shares are approximate.", "A shell's centre is the mean energy of the middle 80% of its filled states, over all its element's atoms, and its marks are the means around their 10% and 90% points. Its count includes its share of the bonds, so a formally empty shell has one too.", "Energies are from the valence-band top, and states are counted down to −17 eV. A shell may have gaps between its marks, so its centre is a mean and needn't be a level. Weight in a distant band can pull a mark far out, and the centre too.", "The shares of the highest filled and the lowest empty state are means over any states that are degenerate with them. Those within 0.3 eV can differ, since a flatter band nearby can outweigh that state.", "The rest of the states lies in shells that aren't named, such as most elements' outer s, or in no orbital, as between the atoms. Most metals' empty p shells aren't projected on, so their neighbours' counts and shares take in part of that weight.", "These states are calculated without spin–orbit coupling, which would split Se 4p, Te 5p and Tl 6p, and could mix or swap the make-up of the band edges.", "The remaining notes are on the crystal's structure and ground state.", "The ground state's two gaps alone don't show whether spin–orbit coupling has inverted the bands.", "With spin–orbit coupling a gap in r²SCAN+rVV10 is usually too narrow, unless the bands are inverted, so it needn't be nearer the real one than the gap without."], "caution": "The crystal's structure or ground state is in some doubt; see the notes after the results.", "structure": {"cell": {"a": 7.08, "b": 12.218, "c": 7.776, "beta": 107.12}, "sites": [["Li", "2a", 0, 0, 0], ["Tl", "2d", 0, 0.5, 0.5], ["Tl", "4h", 0, 0.1629, 0.5], ["Te", "4g", 0, 0.3345, 0], ["Se", "4i", 0.2646, 0, 0.8002], ["Se", "8j", 0.2386, 0.1671, 0.2141]], "relaxed_in": "r²SCAN+rVV10", "starting_structure": "a calculated one from the Alexandria database"}, "values": {"filled_shells": {"Tl 6s": {"electrons_per_atom": 1.8, "centre_eV": -4.91, "lower_mark_eV": -6.4, "upper_mark_eV": -1.0}, "Tl 6p": {"electrons_per_atom": 1.1, "centre_eV": null, "lower_mark_eV": null, "upper_mark_eV": -1.3}, "Te 5s": {"electrons_per_atom": 2.0, "centre_eV": -11.7, "lower_mark_eV": -14.9, "upper_mark_eV": -3.7}, "Te 5p": {"electrons_per_atom": 3.2, "centre_eV": null, "lower_mark_eV": null, "upper_mark_eV": -2.9}, "Se 4p": {"electrons_per_atom": 4.5, "centre_eV": -2.62, "lower_mark_eV": -5.8, "upper_mark_eV": -0.9}}, "shares_within_0.3_eV_of_the_valence_band_top_percent": {"Se 4p": 63, "Tl 6s": 17, "Te 5p": 9, "Tl 6p": 4, "Te 5s": 3, "the rest": 5}, "shares_within_0.3_eV_of_the_conduction_band_bottom_percent": {"Te 5p": 33, "Tl 6p": 27, "Se 4p": 25, "Tl 6s": 1, "the rest": 13}, "shares_of_the_highest_filled_state_percent": {"Se 4p": 67, "Tl 6s": 17, "Te 5s": 10, "Tl 6p": 1, "the rest": 4}, "shares_of_the_lowest_empty_state_percent": {"Te 5p": 42, "Se 4p": 23, "Tl 6p": 20, "the rest": 15}}, "ground_state": {"method": "r²SCAN+rVV10", "program": "our DFT code", "energy_above_hull_meV_per_atom": 3, "magnetic_order": "none"}, "notes_on_the_results": {"notes": ["Part of Tl 6p lies far down, among the s bands, which pull its lower mark down to −13.5 eV, and can pull its centre too, which comes out at −4.90 eV, so neither is given as a value.", "Part of Te 5p lies far down, among the s bands, which pull its lower mark down to −10.1 eV, and can pull its centre too, which comes out at −4.85 eV, so neither is given as a value.", "The remaining notes are on the crystal's structure and ground state.", "In r²SCAN+rVV10, a gap as narrow as this crystal's is often half the real one, or less."]}, "run_times": {"this_property": ["Our DFT code, r²SCAN+rVV10 single point with density of states (12 atoms, 100 k-points, 800-point k-mesh for the density of states): 30 s on 16 vCPUs (AMD EPYC)."]}}